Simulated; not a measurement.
{"formula": "CsNaVSe3", "space_group": "Cmcm", "property": "magnetic ground state among collinear orders", "method": {"name": "r²SCAN+rVV10", "program": "dft", "known_error": "On insulators without a U in our tests, it told rightly whether a magnet has a net moment or is an antiferromagnet in 124 of 135, missed measured ordered moments by 0.4 μB on average, and gave an order to 9 of 22 that really have none. Its competing phases and elements may have used any of our builds. Put on one zero, their energies agreed within 0.13 meV per atom in nine of ten, but about one magnetic run in fifty ended in another state."}, "notes": ["The moments are spins alone, and a site's is that within a sphere whose radius is about 0.4 of its atom's shortest bond.", "A label such as Se1 counts that element's sites, in the structure's order.", "Without a U, the gap in r²SCAN+rVV10 of a compound with moments on an open d shell can be several times too narrow."], "caution": "Some of these results are doubtful; see the notes after them.", "values": {"magnetic_order": "ferromagnetic", "kind_of_order_is_decided_in_this_method": false, "net_moment_μB_per_formula_unit": 1.0, "magnetisation_T": 0.067, "site_moments_μB": {"V": 1.11, "Se1": -0.08, "Se2": -0.06}, "list_of_orders": [{"order": "parallel spins", "energy_meV_per_magnetic_atom": 0}, {"order": "spins opposed in none of the V–V pairs at 3.83 Å, half at 7.26 Å and all at 7.45 Å", "energy_meV_per_magnetic_atom": 0.1}, {"order": "spins opposed in none of the V–V pairs at 3.83 Å, all at 7.26 Å and none at 7.45 Å", "energy_meV_per_magnetic_atom": 0.2}, {"order": "spins opposed in 1/4 of the V–V pairs at 3.83 Å, half at 7.26 Å and all at 7.45 Å", "energy_meV_per_magnetic_atom": 15.0}, {"order": "spins opposed in all of the V–V pairs at 3.83 Å, half at 7.26 Å and all at 7.45 Å", "energy_meV_per_magnetic_atom": 60}]}, "structure": {"cell": {"a": 7.45, "b": 13.233, "c": 7.061}, "sites": [["Cs", "4c", 0, 0.2495, 0.25], ["Na", "4c", 0, 0.5615, 0.25], ["V", "4c", 0, 0.9438, 0.25], ["Se", "4c", 0, 0.7736, 0.25], ["Se", "8e", 0.2153, 0, 0]], "relaxed_in": "r²SCAN+rVV10", "starting_structure": "a calculated one, made by putting other elements into a structure from the Materials Project or the Crystallography Open Database and relaxing it with the learned potential PET-OMat"}, "ground_state": {"method": "r²SCAN+rVV10", "program": "dft", "energy_above_hull_meV_per_atom": 37}, "notes_on_the_results": {"notes": ["By their coarse meshes of k-points, the list's energies can be several meV off.", "The magnetic order is undecided, since the lowest states are too close to rank with confidence. One of them has opposed spins and no net moment, and the values are for another.", "This is the lowest state found from ten collinear starts. The list's distances and energies, per V, are from rougher runs with fewer k-points, on the structure relaxed from parallel spins. With the full k-points, and relaxed only where that promised a gain, the best other state lies within 0.1 meV per V of it. The gap depends on the order: in r²SCAN+rVV10 and on the same k-points, another state, with opposed spins and no net moment, has a gap that is 0.09 eV wider. The list leaves out further states, from +30 up."]}}